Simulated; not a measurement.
{"formula": "Tl2TmYSe4", "space_group": "P2/m", "property": "relaxed structure and formation energy", "method": {"name": "r²SCAN+rVV10", "program": "our DFT code"}, "notes": ["A learned potential took the relaxation's first steps, and DFT finished it. No distortion of lower symmetry was looked for, except any that an order of spins or orbitals brings, so the crystal may be unstable against one.", "The values with spin–orbit coupling rest on a further run, with no atom moved. All the others leave it out. In our tests on six compounds, our DFT code and VASP differed by 0.01 eV per atom on average in the coupling's effect on the formation energy.", "The hull is built from a list of measured and predicted phases of these elements, in the same method. Most of those were relaxed by a learned potential and then loosely by DFT, which in a few left the potential's cell as it was.", "A label such as Tl1 counts that element's sites, in the structure's order.", "Our list of phases has no other structure of this formula, so none was compared.", "Tm is calculated as trivalent, with its 4f electrons held in the core, so their moment and levels are left out. Its PAW file is pslibrary's, regenerated with an added f projector that was set by agreement with VASP.", "Holding 4f in the core leaves false steps in formation energy from one lanthanide to the next. The energy above the hull mostly cancels these steps. A frozen 4f shell overstates the lanthanides' contraction. In our r²SCAN tests against measured cells, insulators' volumes were typically 2% too large with Pr or Nd and 1 to 2% too small with Dy to Tm, against 0.5% too large with Y, La or Lu. Tm's empty 4f level may really lie below the conduction band, and narrow the gap.", "The gap in r²SCAN+rVV10 is typically 20 to 30% too narrow, by our tests.", "With spin–orbit coupling a gap in r²SCAN+rVV10 is usually too narrow, so it needn't be nearer the real one than the gap without.", "Its values with spin–orbit coupling are our DFT code's without it, plus the changes that VASP finds in r²SCAN, since our DFT code can't add it with our PAW files that hold 4f electrons in the core."], "values": {"formation_energy_eV_per_atom": -1.602, "energy_above_hull_meV_per_atom": 1, "band_gap_eV": 1.37, "gap_is_direct": false, "least_direct_gap_eV": 1.53, "density_g_per_cm3": 7.25, "volume_Å3_per_atom": 28.11, "magnetic_order_without_4f_moments": "none", "formation_energy_with_spin_orbit_eV_per_atom": -1.569, "band_gap_with_spin_orbit_eV": 1.24, "least_direct_gap_with_spin_orbit_eV": 1.47, "dimensions_of_bonding": 3, "is_polar": false, "nearest_neighbours_Å": {"Tm–Se": 2.83, "Y–Se": 2.86, "Tl–Se": 3.27}, "neighbours": {"Tl1": "6 Se at 3.27 Å [TlSe₆ octahedron, angles 77 to 103°]", "Tl2": "6 Se at 3.30 Å [TlSe₆ octahedron, angles 77 to 103°]", "Tm": "6 Se at 2.83 Å [TmSe₆ octahedron]", "Y": "6 Se at 2.86 Å [YSe₆ octahedron, angles 87 to 93°]", "Se1": "2 Tm at 2.83 Å, 1 Y at 2.86 Å and 3 Tl (1 at 3.27 and 2 at 3.30 Å)", "Se2": "1 Tm at 2.83 Å, 2 Y at 2.86 Å and 3 Tl (2 at 3.27 and 1 at 3.30 Å)"}, "lowest_mixture_of_other_formulas": [{"formula": "TlTmSe2", "space_group": "R-3m", "share_of_atoms": 0.5, "formation_energy_eV_per_atom": -1.597, "structure_is_from": "the Materials Project"}, {"formula": "TlYSe2", "space_group": "R-3m", "share_of_atoms": 0.5, "formation_energy_eV_per_atom": -1.608, "structure_is_from": "the Materials Project"}], "energy_above_that_mixture_meV_per_atom": 1}, "structure": {"cell": {"a": 7.115, "b": 4.107, "c": 8.054, "beta": 107.12}, "sites": [["Tl", "1a", 0, 0, 0], ["Tl", "1e", 0.5, 0.5, 0], ["Tm", "1f", 0, 0.5, 0.5], ["Y", "1g", 0.5, 0, 0.5], ["Se", "2m", 0.2309, 0, 0.7036], ["Se", "2n", 0.2613, 0.5, 0.2947]], "relaxed_in": "r²SCAN+rVV10", "before_relaxation": {"source": "a calculated one from the Alexandria database", "space_group": "P2/m", "cell": {"a": 7.212, "b": 4.163, "c": 8.137, "beta": 107.17}, "sites": [["Tl", "1a", 0, 0, 0], ["Tl", "1e", 0.5, 0.5, 0], ["Tm", "1f", 0, 0.5, 0.5], ["Y", "1g", 0.5, 0, 0.5], ["Se", "2m", 0.2308, 0, 0.7022], ["Se", "2n", 0.2622, 0.5, 0.2962]]}}, "notes_on_the_results": {"notes": ["Through its 6 Se, Tl1 shares edges with 6 Tl, 4 Tm and 2 Y, and corners with 6 Y. Through its 6 Se, Tl2 shares edges with 6 Tl, 2 Tm and 4 Y, and corners with 6 Tm. Through its 6 Se, Tm shares edges with 6 Tl, 2 Tm and 4 Y, and corners with 6 Tl. Through its 6 Se, Y shares edges with 6 Tl, 4 Tm and 2 Y, and corners with 6 Tl.", "The formation energy is relative to hcp Tl, hcp Tm (taken without spin, though weak 5d moments would lower that metal by about 25 meV per atom in r²SCAN with 4f frozen), hcp Y (ferromagnetic in r²SCAN+rVV10, unlike the real metal; the moments lower that metal by about 40 meV per Y atom) and trigonal Se.", "No moments survive from a start with parallel spins.", "The band gap is indirect, from the zone-boundary point k = (0, 0, 0.5) to a point near k = (0.5, 0.45, −0.5). The least direct gap lies at the zone-boundary point k = (0, 0, 0.5). Here k is in the reciprocal axes of the conventional cell.", "In VASP's r²SCAN, the gap with spin–orbit coupling is 1.29 eV, against 1.42 eV without it. Its band edges weren't searched for again with spin–orbit coupling, so its gap with that may be too wide."], "on_the_method": {"known_error": "On compounds with a large volume per atom in our tests, it missed measured formation enthalpies by 0.06 eV per atom and volumes by 1.7% on average. Its competing phases and elements may have used any of our builds. Put on one zero, their energies agreed within 0.13 meV per atom in nine of ten, but about one magnetic run in fifty ended in another state."}}, "run_times": {"relaxation_and_ground_state": ["The learned potential PET-OMat, first guess at the structure, which DFT may not use (8 atoms): 8 s on 4 vCPUs (AMD EPYC).", "Our DFT code, r²SCAN+rVV10 single point (8 atoms, 48 k-points, spin-polarised): 19 s on 4 vCPUs (Intel Xeon).", "Our DFT code, r²SCAN+rVV10 relaxation (8 atoms, 48 k-points, 6 steps): 32 s on 4 vCPUs (Intel Xeon).", "Our DFT code, r²SCAN+rVV10 relaxation (8 atoms, 168 k-points, 2 steps): 17 s on 16 vCPUs (Intel Xeon).", "Our DFT code, r²SCAN+rVV10 single point with band energies (8 atoms, 48 k-points, bands at 110 k-points): 9 s on 16 vCPUs (Intel Xeon).", "Our DFT code, r²SCAN+rVV10 single point with band energies, 2 runs (8 atoms, 48 k-points): 12 s (bands at 9 k-points) and 23 s (bands at 45 k-points) on 4 vCPUs (Intel Xeon)."]}}